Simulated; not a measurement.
{"formula": "NaBa3BiO6", "space_group": "R-3c", "property": "electric field gradients and quadrupole couplings", "method": {"name": "r²SCAN", "program": "dft", "known_error": "In our tests on 74 crystals, 83 quadrupole couplings of various elements lay typically 10% from the measured ones, and within 25% four times in five, though small ones can be far off."}, "notes": ["The gradients are for atoms at rest. Vzz is the tensor's principal value of largest size. A coupling is the size of eQVzz/h, for the isotope's tabulated quadrupole moment Q (Stone, IAEA, INDC(NDS)-0833, 2021, and for Bi arXiv:2503.19488). The gradients are calculated with harder PAW data than usual, which can change the gradients at elements other than Bi by about a tenth.", "Spin–orbit coupling is left out, which can move the gradients at and beside Bi. In our tests it moved some heavy elements' by next to nothing, and Bi's in Bi₂Se₃ by over half.", "The remaining notes are on the crystal's structure and ground state.", "The gap in r²SCAN is typically 20 to 30% too narrow, by our tests."], "structure": {"cell": {"a": 10.432, "c": 12.121}, "sites": [["Na", "6a", 0, 0, 0.25], ["Ba", "18e", 0.3504, 0, 0.25], ["Bi", "6b", 0, 0, 0], ["O", "36f", 0.0214, 0.1753, 0.3972]], "relaxed_in": "r²SCAN", "starting_structure": "a calculated one from the Materials Project"}, "values": {"sites": {"Na": {"Vzz_1e21_V_per_m2": -1.06, "asymmetry": 0.0, "isotope": "23Na", "quadrupole_coupling_size_MHz": 2.65, "highest_NQR_line_MHz": 1.33}, "Ba": {"Vzz_1e21_V_per_m2": -9.8, "asymmetry": 0.58, "isotope": "137Ba", "quadrupole_coupling_size_MHz": 55.9, "highest_NQR_line_MHz": 29.5}, "Bi": {"Vzz_1e21_V_per_m2": -1.07, "asymmetry": 0.0, "Vzz_axis": "along c", "isotope": "209Bi", "quadrupole_coupling_size_MHz": 10.9, "highest_NQR_line_MHz": 1.82}, "O": {"Vzz_1e21_V_per_m2": 8.79, "asymmetry": 0.07, "isotope": "17O", "quadrupole_coupling_size_MHz": 5.44, "highest_NQR_line_MHz": 1.63}}}, "ground_state": {"method": "r²SCAN", "program": "dft", "energy_above_hull_meV_per_atom": 0, "magnetic_order": "none"}, "notes_on_the_results": {"notes": ["By Löwdin's projections, Bi's p orbital along the axis of Vzz holds 0.60 electrons, and the two across it 0.59 each on average. These counts move charge from anions to cations, so they compare only between sites with like neighbours, and to about 0.03 electron. In our tests an imbalance of under 0.2 electron followed the gradient poorly."]}, "run_times": {"this_property": ["r²SCAN single point with electric field gradients (22 atoms, 108 k-points, 800 eV cutoff): 38 s on 4 vCPUs (AMD EPYC).", "r²SCAN single point (22 atoms, 108 k-points): 22 s on 4 vCPUs (AMD EPYC).", "Together these used 4.0 vCPU-minutes."]}}